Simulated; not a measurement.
{"material": "amorphous AlYO₃ on GaN", "family": "amorphous insulators on GaN and silicon carbide", "design": {"channel": "GaN", "host": "Y", "guest": "Al", "share": 0.5, "nitrogen": 0}, "what": "one cell of amorphous AlYO₃", "formula": "Al22Y22O66", "method": "Quenched from the melt with the learned potential PET-MAD, which also gave the vibrations, and relaxed with its cell in r²SCAN (our DFT code). The gap with vibrations is from one snapshot, so its difference from the gap at rest is noisy. A gap is at Γ. It passes over one filled level for every 20 anions, and up to as many empty ones that are spread over fewer than ten atoms. The optical permittivity is from r²SCAN in VASP.", "check_against_measurements": {"summary": "Barriers for holes were compared with 18 photoemission values from three groups, mostly of simple oxides on GaN. A change of insulator within one group's values was 0.63 eV off, against 1.03 eV for predicting no change, but among the metal oxides alone it was hardly better than predicting no change. Barriers for electrons failed the same check (1.6 eV off, no better than no change), and oxynitrides, the interface's own dipole and the other properties are unchecked.", "properties": {"barrier for holes": {"bar": "missed, with an error in a change of 0.63 eV, where 0.5 was allowed and predicting no change gives 1.03", "least_change_taken_as_resolved": "0.65 eV"}}, "failed": {"barrier for electrons": "an error in a change of 1.63 eV, against a bar of 0.50 and 1.60 for predicting no change"}}, "known_limit": "Against 12 measured cases on GaN and SiC, ten of this method's conduction edges were within about 0.8 eV, as often high as low. MgO's was about 3 eV too low, and that of an oxide of Al and Ti 1.5 eV too high. So a change in the barrier for electrons between insulators was no better than predicting none.", "caveats": ["By our own rule, a cell is partly crystallised if its cations' strongest Bragg peak is over half a perfect crystal's. Glassy ones have 0.15 to 0.4 of it, and some lie between.", "The hybrid's gaps of these glasses can miss those of real films by about 2 eV either way. Silica's is 9.9 eV against a measured 8.9 (Afanas'ev and Stesmans, 2000), and MgO's barriers on GaN are 2.3 eV for holes and 0.1 for electrons, against a measured 1.2 and 2.8 (Supardan and colleagues, 2019)."], "quench_ps": 13.8, "partly_crystallised": false, "density_g_cm3": 4.216, "optical_permittivity_zz": 3.293, "gap_ev": {"r2scan": 4.418, "hse06": 5.435, "dielectric_dependent_pbe0": 6.674, "dielectric_dependent_pbe0_with_vibrations": 6.559}, "cations": {"Al": {"anions_around": 4.5, "median_bond_angstrom": 1.802}, "Y": {"anions_around": 6.5, "median_bond_angstrom": 2.312}}, "largest_force_left_ev_angstrom": 0.057, "structure_from_learned_potential": {"lattice_angstrom": [[11.259, 0.0, 0.0], [0.0, 11.259, 0.0], [0.0, 0.0, 11.259]], "sites_fractional": [["O", 0.1053, 0.8496, 0.4621], ["O", 0.8173, 0.3859, 0.1896], ["O", 0.0804, 0.5964, 0.4277], ["Y", 0.7418, 0.2321, 0.0479], ["O", 0.4668, 0.7083, 0.6565], ["Al", 0.6093, 0.4658, 0.8657], ["O", 0.0072, 0.4734, 0.6544], ["O", 0.7714, 0.028, 0.6456], ["O", 0.944, 0.3155, 0.9972], ["Y", 0.852, 0.2038, 0.6205], ["O", 0.2993, 0.7146, 0.8602], ["Al", 0.209, 0.8019, 0.5863], ["O", 0.3152, 0.7611, 0.4727], ["O", 0.7061, 0.3241, 0.5537], ["Al", 0.5601, 0.5979, 0.3123], ["O", 0.4865, 0.8424, 0.2807], ["Al", 0.9658, 0.3673, 0.145], ["Y", 0.4041, 0.8732, 0.779], ["Al", 0.5822, 0.9081, 0.3817], ["Al", 0.2913, 0.2626, 0.8402], ["Al", 0.0056, 0.2177, 0.8901], ["O", 0.4606, 0.2349, 0.4237], ["O", 0.1588, 0.2449, 0.9243], ["Al", 0.1411, 0.7428, 0.8431], ["O", 0.9746, 0.066, 0.9026], ["O", 0.0439, 0.2786, 0.2433], ["O", 0.3893, 0.5738, 0.3509], ["O", 0.1995, 0.6474, 0.6423], ["O", 0.7439, 0.9042, 0.3906], ["O", 0.9709, 0.2824, 0.4829], ["O", 0.7434, 0.5363, 0.8933], ["Al", 0.7589, 0.0307, 0.2785], ["O", 0.4022, 0.2716, 0.9461], ["O", 0.1558, 0.7082, 0.2434], ["O", 0.2678, 0.0213, 0.3872], ["O", 0.0538, 0.6149, 0.888], ["Y", 0.1299, 0.0353, 0.7392], ["Y", 0.5238, 0.9575, 0.1145], ["Y", 0.8708, 0.5685, 0.7537], ["O", 0.6244, 0.0829, 0.9885], ["Y", 0.2938, 0.8458, 0.3007], ["O", 0.9527, 0.8168, 0.2205], ["O", 0.5335, 0.969, 0.5162], ["O", 0.2902, 0.5143, 0.061], ["O", 0.8383, 0.0956, 0.1555], ["Y", 0.5427, 0.1961, 0.8346], ["O", 0.1602, 0.0195, 0.1184], ["Al", 0.501, 0.1739, 0.2822], ["Y", 0.3624, 0.5545, 0.7389], ["O", 0.246, 0.4028, 0.7794], ["O", 0.3468, 0.8522, 0.0901], ["O", 0.1113, 0.8278, 0.9805], ["O", 0.7263, 0.8843, 0.177], ["Y", 0.8846, 0.861, 0.5569], ["Al", 0.2317, 0.9278, 0.0154], ["O", 0.0518, 0.4959, 0.1314], ["Y", 0.9698, 0.9749, 0.0835], ["Al", 0.7999, 0.7775, 0.2888], ["Al", 0.9634, 0.196, 0.3548], ["O", 0.5658, 0.6928, 0.4511], ["O", 0.3364, 0.3457, 0.2566], ["O", 0.8285, 0.6789, 0.0644], ["Y", 0.4173, 0.6714, 0.0296], ["Y", 0.7168, 0.3311, 0.3578], ["O", 0.2534, 0.3998, 0.4614], ["Y", 0.4444, 0.3805, 0.0992], ["O", 0.5621, 0.9981, 0.7611], ["O", 0.6893, 0.5598, 0.642], ["O", 0.7592, 0.2072, 0.8329], ["Y", 0.2188, 0.1554, 0.2428], ["Al", 0.4168, 0.6474, 0.4938], ["O", 0.9466, 0.6984, 0.6415], ["O", 0.571, 0.4501, 0.3783], ["Al", 0.6165, 0.6905, 0.602], ["O", 0.486, 0.5565, 0.89], ["O", 0.8108, 0.1522, 0.3736], ["O", 0.9996, 0.0169, 0.584], ["Al", 0.0582, 0.602, 0.5821], ["Al", 0.7362, 0.8031, 0.0402], ["Y", 0.3733, 0.0978, 0.5467], ["Al", 0.6359, 0.9559, 0.6299], ["Al", 0.0399, 0.7381, 0.3566], ["Al", 0.4075, 0.3972, 0.4083], ["O", 0.5621, 0.3771, 0.7462], ["O", 0.115, 0.8415, 0.7263], ["O", 0.2812, 0.9836, 0.8807], ["Y", 0.2036, 0.5099, 0.2941], ["Al", 0.1166, 0.02, 0.4704], ["O", 0.5287, 0.5594, 0.1534], ["O", 0.7066, 0.6481, 0.2667], ["Y", 0.1473, 0.4513, 0.9528], ["O", 0.4528, 0.4922, 0.5629], ["O", 0.1841, 0.139, 0.5648], ["O", 0.5995, 0.0479, 0.2927], ["O", 0.5834, 0.7961, 0.0002], ["Al", 0.6032, 0.4316, 0.6029], ["Y", 0.0197, 0.6861, 0.0858], ["O", 0.0127, 0.2299, 0.7348], ["O", 0.6994, 0.8133, 0.6404], ["O", 0.295, 0.9319, 0.6349], ["Y", 0.7174, 0.5326, 0.0983], ["O", 0.8918, 0.7345, 0.4104], ["O", 0.3637, 0.1797, 0.729], ["Y", 0.1281, 0.3297, 0.5921], ["Y", 0.7665, 0.0173, 0.8489], ["O", 0.5996, 0.269, 0.2075], ["O", 0.05, 0.0708, 0.3397], ["O", 0.4006, 0.1074, 0.184], ["O", 0.6186, 0.3718, 0.9923], ["O", 0.8379, 0.8835, 0.9584]]}, "structure_after_r2scan": {"lattice_angstrom": [[11.235, 0.014, -0.234], [0.014, 11.458, -0.171], [-0.234, -0.171, 11.039]], "sites_fractional": [["O", 0.1227, 0.8595, 0.4537], ["O", 0.831, 0.384, 0.172], ["O", 0.0779, 0.6134, 0.4233], ["Y", 0.736, 0.2329, 0.0566], ["O", 0.469, 0.6918, 0.6589], ["Al", 0.6114, 0.4522, 0.865], ["O", 0.0045, 0.4724, 0.6298], ["O", 0.776, 0.0167, 0.6627], ["O", 0.9992, 0.3489, 0.9715], ["Y", 0.8477, 0.1773, 0.5929], ["O", 0.3034, 0.7041, 0.8612], ["Al", 0.2165, 0.7992, 0.5809], ["O", 0.3123, 0.7383, 0.4671], ["O", 0.7106, 0.3134, 0.5599], ["Al", 0.5853, 0.5927, 0.3244], ["O", 0.4851, 0.8417, 0.2811], ["Al", 0.9808, 0.3744, 0.1294], ["Y", 0.4283, 0.8545, 0.7913], ["Al", 0.5806, 0.9099, 0.3846], ["Al", 0.2795, 0.2603, 0.8291], ["Al", 0.0021, 0.2232, 0.8748], ["O", 0.4484, 0.2426, 0.429], ["O", 0.1542, 0.1823, 0.8669], ["Al", 0.1433, 0.733, 0.8184], ["O", 0.9275, 0.1124, 0.946], ["O", 0.042, 0.2602, 0.2107], ["O", 0.4011, 0.5492, 0.349], ["O", 0.1901, 0.6557, 0.6547], ["O", 0.739, 0.9054, 0.4001], ["O", 0.9564, 0.2868, 0.441], ["O", 0.7553, 0.502, 0.8972], ["Al", 0.7506, 0.0279, 0.2898], ["O", 0.3752, 0.2894, 0.9522], ["O", 0.1522, 0.719, 0.2369], ["O", 0.2718, 0.0251, 0.3812], ["O", 0.0571, 0.6132, 0.8812], ["Y", 0.1693, 0.0299, 0.7343], ["Y", 0.5119, 0.9627, 0.1172], ["Y", 0.8722, 0.5413, 0.751], ["O", 0.6146, 0.0858, 0.0076], ["Y", 0.2924, 0.8472, 0.3023], ["O", 0.9472, 0.8189, 0.2227], ["O", 0.5344, 0.9681, 0.5212], ["O", 0.2968, 0.5282, 0.0773], ["O", 0.8422, 0.1075, 0.1856], ["Y", 0.5294, 0.1995, 0.8499], ["O", 0.1654, 0.0177, 0.1074], ["Al", 0.5077, 0.1824, 0.2906], ["Y", 0.3718, 0.5387, 0.74], ["O", 0.2332, 0.3988, 0.7763], ["O", 0.342, 0.8454, 0.0969], ["O", 0.1096, 0.8256, 0.9624], ["O", 0.7223, 0.892, 0.1812], ["Y", 0.8974, 0.8583, 0.5915], ["Al", 0.2314, 0.9162, 0.0097], ["O", 0.0542, 0.5099, 0.1364], ["Y", 0.9719, 0.9907, 0.0968], ["Al", 0.8024, 0.7874, 0.2998], ["Al", 0.9472, 0.1811, 0.3156], ["O", 0.5672, 0.6905, 0.4558], ["O", 0.3197, 0.3448, 0.2569], ["O", 0.8175, 0.6857, 0.0483], ["Y", 0.4232, 0.6714, 0.0376], ["Y", 0.7511, 0.3411, 0.3701], ["O", 0.2293, 0.4091, 0.4609], ["Y", 0.4417, 0.3878, 0.1128], ["O", 0.5625, 0.9991, 0.7672], ["O", 0.6878, 0.5527, 0.6497], ["O", 0.7244, 0.2134, 0.8509], ["Y", 0.2225, 0.1583, 0.237], ["Al", 0.4221, 0.6342, 0.4914], ["O", 0.9416, 0.6862, 0.6585], ["O", 0.6225, 0.468, 0.4126], ["Al", 0.6209, 0.684, 0.6103], ["O", 0.4986, 0.5563, 0.896], ["O", 0.803, 0.1419, 0.3924], ["O", 0.9966, 0.0228, 0.5715], ["Al", 0.0522, 0.6048, 0.5785], ["Al", 0.7323, 0.8139, 0.0379], ["Y", 0.3791, 0.0939, 0.5452], ["Al", 0.6378, 0.9497, 0.6391], ["Al", 0.0403, 0.7517, 0.354], ["Al", 0.3782, 0.3915, 0.4147], ["O", 0.5475, 0.3777, 0.7375], ["O", 0.1089, 0.8482, 0.7125], ["O", 0.3043, 0.9659, 0.8852], ["Y", 0.2016, 0.5289, 0.2894], ["Al", 0.1121, 0.0222, 0.4606], ["O", 0.5427, 0.5591, 0.1634], ["O", 0.7232, 0.6538, 0.2726], ["Y", 0.1559, 0.4681, 0.9511], ["O", 0.4449, 0.4807, 0.5557], ["O", 0.1861, 0.1358, 0.5604], ["O", 0.5925, 0.0494, 0.3006], ["O", 0.5768, 0.8104, 0.9864], ["Al", 0.6048, 0.4265, 0.5865], ["Y", 0.0129, 0.6979, 0.0728], ["O", 0.9764, 0.2503, 0.7219], ["O", 0.6967, 0.8089, 0.6553], ["O", 0.311, 0.9203, 0.6372], ["Y", 0.7252, 0.5349, 0.0969], ["O", 0.9014, 0.7571, 0.4258], ["O", 0.3611, 0.1724, 0.7297], ["Y", 0.1057, 0.3235, 0.5757], ["Y", 0.7567, 0.0297, 0.8635], ["O", 0.6078, 0.2788, 0.2284], ["O", 0.0471, 0.065, 0.3217], ["O", 0.4053, 0.1219, 0.1818], ["O", 0.6044, 0.3652, 0.9975], ["O", 0.8396, 0.8961, 0.9695]]}, "run_times": ["r²SCAN and HSE06 on the channel's crystal in our DFT code (4 atoms): 11 s on 16 vCPUs (Intel Xeon).", "melt, quench and vibrations of the glass with PET-MAD, 6 runs (110 atoms): 1,494 to 2,301 s each on 4 vCPUs (AMD EPYC).", "r²SCAN relaxation of the glass in our DFT code, 6 runs (110 atoms): 90 to 662 s each on 16 vCPUs (AMD EPYC, Intel Xeon).", "levels of the glass in our DFT code, once with HSE06 and twice with dielectric-dependent PBE0, 6 runs (110 atoms): 173 to 328 s each on 16 vCPUs (AMD EPYC, Intel Xeon).", "melt and quench of the insulator on the channel with PET-MAD, 10 runs (292 atoms): 1,172 to 1,667 s each on 16 vCPUs (AMD EPYC).", "r²SCAN relaxation of the stack in our DFT code, 10 runs (382 atoms): 294 to 657 s each on 16 vCPUs (AMD EPYC, Intel Xeon)."]}